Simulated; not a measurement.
{"series": "Wet etching of Si(CH₂SiH₃)(OH)₂–OSiH₃, with 3 further water molecules", "what_changes": "the etchant", "about": "These values are gathered from the members' own records, and the series may have further members that aren't given here. A pair of members is compared in the methods that have both. The methods disagree on it if two put it in opposite orders, each by more than any stated margin, and it's otherwise too close to tell if one is within that margin. Signs are counted likewise. A percentage is null where the mean size is within the margin. Agreement between methods doesn't show that they're right.", "quantities": [{"quantity": "the free-energy barrier at 25 °C, in kJ/mol, as the largest rise from the separate reactants, their complex or an intermediate", "methods_and_checks": ["Each cluster is a free molecule, whose name gives the bond that breaks after a dash, or as atoms 1 and 2 of its SMILES, and one step's rate isn't a film's etch rate. The functionals' values are def2-TZVPD single points by PySCF 2.15.1, in SMD water unless another continuum is named, on B3LYP-D4's structures, which a learned potential proposed, and with B3LYP-D4's vibrations. Any CCSD(T) is Psi4 1.11's DLPNO, with MP2's correction to the basis limit and ωB97M-V's solvation. The separate reactants are the cluster alone, and the etchant with its waters, each at 1 mol/L but for water, which is pure. Every method's barrier is along the path whose top is the lowest found by ωB97M-V, though it may start from a minimum beside that path, and every method's highest free energy is on that same path, which needn't be the lowest by the other methods. These calculations missed their check against measurements. ωB97M-V's barriers are 13 kJ/mol (17%) off on average for molecules in water, and order 49 of 53 clearly different pairs rightly, but its differences are about as far off as the measured ones are large. Against films' etch rates it's 27 kJ/mol (30%) off for Si, Ge and their compounds, and 44 (54%) too low for metals' oxides. It orders only 24 of 35 clear pairs of films rightly, and wrongly makes nitride faster than silica in dilute HF, and Ge slower than Si in H₂O₂.", {"for": ["OH⁻", "H₃O⁺ (hydrolysis)", "water, helped by H₃PO₄"], "about": "Water's own path also runs in such a bath, so a barrier above water's doesn't mean that this etchant slows the step."}, {"for": ["H₃O⁺ (hydrolysis)"], "about": "H₃O⁺ has to stay beside the bond, and one of its own few waters attacks, so its barrier is probably higher than in a bath. "}, {"for": ["HF with H₃O⁺"], "about": "The etchant's parts start together, and the cost of bringing them together from a dilute bath is left out."}], "members": [{"member": "water", "note": "Associative.", "ωB97M-V": 102.1, "PBE0-D3(BJ)": 96.1, "r²SCAN-D4": 87.5, "LC-ωPBE-D3(BJ)": 102.1, "ωB97M-V in C-PCM": 108.2}, {"member": "OH⁻", "note": "Associative.", "ωB97M-V": 63.8, "PBE0-D3(BJ)": 70.2, "r²SCAN-D4": 63.9, "LC-ωPBE-D3(BJ)": 69.5, "ωB97M-V in C-PCM": 57.0}, {"member": "H₃O⁺ (hydrolysis)", "note": "Associative.", "PBE0-D3(BJ)": 100.2, "r²SCAN-D4": 96.4, "LC-ωPBE-D3(BJ)": 99.7, "ωB97M-V in C-PCM": 99.6}, {"member": "HF", "note": "Associative.", "ωB97M-V": 61.4, "PBE0-D3(BJ)": 62.0, "r²SCAN-D4": 52.2, "LC-ωPBE-D3(BJ)": 65.1, "ωB97M-V in C-PCM": 73.7}, {"member": "F⁻", "note": "Associative.", "ωB97M-V": 64.9, "PBE0-D3(BJ)": 68.7, "r²SCAN-D4": 57.9, "LC-ωPBE-D3(BJ)": 75.9, "ωB97M-V in C-PCM": 62.4}, {"member": "HF₂⁻", "note": "Associative.", "ωB97M-V": 63.9, "PBE0-D3(BJ)": 68.8, "r²SCAN-D4": 58.2, "LC-ωPBE-D3(BJ)": 74.0, "ωB97M-V in C-PCM": 61.1}, {"member": "HF with H₃O⁺", "note": "Associative. Its zero leaves out the coming together of HF and H₃O⁺ from a dilute bath, whose free energy is +21 kJ/mol by ωB97M-V at 1 mol/L, from three waters round each.", "ωB97M-V": 68.6, "LC-ωPBE-D3(BJ)": 77.0, "ωB97M-V in C-PCM": 66.5}, {"member": "H₃PO₄", "note": "Associative.", "ωB97M-V": 88.4, "PBE0-D3(BJ)": 78.4, "r²SCAN-D4": 73.7, "LC-ωPBE-D3(BJ)": 82.5, "ωB97M-V in C-PCM": 88.9}, {"member": "water, helped by H₃PO₄", "note": "Associative.", "ωB97M-V": 95.1, "PBE0-D3(BJ)": 94.7, "r²SCAN-D4": 90.8, "LC-ωPBE-D3(BJ)": 92.8, "ωB97M-V in C-PCM": 103.4}]}, {"quantity": "the path's highest free energy above the separate reactants at 25 °C, in kJ/mol", "methods_and_checks": ["Each cluster is a free molecule, whose name gives the bond that breaks after a dash, or as atoms 1 and 2 of its SMILES, and one step's rate isn't a film's etch rate. The functionals' values are def2-TZVPD single points by PySCF 2.15.1, in SMD water unless another continuum is named, on B3LYP-D4's structures, which a learned potential proposed, and with B3LYP-D4's vibrations. Any CCSD(T) is Psi4 1.11's DLPNO, with MP2's correction to the basis limit and ωB97M-V's solvation. The separate reactants are the cluster alone, and the etchant with its waters, each at 1 mol/L but for water, which is pure. Every method's barrier is along the path whose top is the lowest found by ωB97M-V, though it may start from a minimum beside that path, and every method's highest free energy is on that same path, which needn't be the lowest by the other methods. These calculations missed their check against measurements. ωB97M-V's barriers are 13 kJ/mol (17%) off on average for molecules in water, and order 49 of 53 clearly different pairs rightly, but its differences are about as far off as the measured ones are large. Against films' etch rates it's 27 kJ/mol (30%) off for Si, Ge and their compounds, and 44 (54%) too low for metals' oxides. It orders only 24 of 35 clear pairs of films rightly, and wrongly makes nitride faster than silica in dilute HF, and Ge slower than Si in H₂O₂.", {"for": ["OH⁻", "H₃O⁺ (hydrolysis)", "water, helped by H₃PO₄"], "about": "Water's own path also runs in such a bath, so a barrier above water's doesn't mean that this etchant slows the step."}, {"for": ["H₃O⁺ (hydrolysis)"], "about": "H₃O⁺ has to stay beside the bond, and one of its own few waters attacks, so its barrier is probably higher than in a bath. "}, {"for": ["HF with H₃O⁺"], "about": "The etchant's parts start together, and the cost of bringing them together from a dilute bath is left out."}], "members": [{"member": "water", "ωB97M-V": 102.1, "PBE0-D3(BJ)": 96.1, "r²SCAN-D4": 87.5, "LC-ωPBE-D3(BJ)": 102.1, "ωB97M-V in C-PCM": 108.2}, {"member": "OH⁻", "ωB97M-V": 46.1, "PBE0-D3(BJ)": 51.6, "r²SCAN-D4": 42.4, "LC-ωPBE-D3(BJ)": 54.9, "ωB97M-V in C-PCM": 39.3}, {"member": "H₃O⁺ (hydrolysis)", "PBE0-D3(BJ)": 100.2, "r²SCAN-D4": 96.4, "LC-ωPBE-D3(BJ)": 99.7, "ωB97M-V in C-PCM": 99.6}, {"member": "HF", "ωB97M-V": 61.4, "PBE0-D3(BJ)": 62.0, "r²SCAN-D4": 52.2, "LC-ωPBE-D3(BJ)": 65.1, "ωB97M-V in C-PCM": 73.7}, {"member": "F⁻", "ωB97M-V": 64.9, "PBE0-D3(BJ)": 68.7, "r²SCAN-D4": 57.9, "LC-ωPBE-D3(BJ)": 75.9, "ωB97M-V in C-PCM": 62.4}, {"member": "HF₂⁻", "ωB97M-V": 63.9, "PBE0-D3(BJ)": 68.8, "r²SCAN-D4": 58.2, "LC-ωPBE-D3(BJ)": 74.0, "ωB97M-V in C-PCM": 61.1}, {"member": "HF with H₃O⁺", "ωB97M-V": 68.6, "LC-ωPBE-D3(BJ)": 77.0, "ωB97M-V in C-PCM": 66.5}, {"member": "H₃PO₄", "ωB97M-V": 88.4, "PBE0-D3(BJ)": 78.4, "r²SCAN-D4": 73.7, "LC-ωPBE-D3(BJ)": 82.5, "ωB97M-V in C-PCM": 88.9}, {"member": "water, helped by H₃PO₄", "ωB97M-V": 95.1, "PBE0-D3(BJ)": 94.7, "r²SCAN-D4": 90.8, "LC-ωPBE-D3(BJ)": 92.8, "ωB97M-V in C-PCM": 103.4}]}, {"quantity": "the free energy of the whole reaction with the neutral reagent, between separate molecules with no explicit water at 25 °C, in kJ/mol", "methods_and_checks": ["Each cluster is a free molecule, whose name gives the bond that breaks after a dash, or as atoms 1 and 2 of its SMILES, and one step's rate isn't a film's etch rate. The functionals' values are def2-TZVPD single points by PySCF 2.15.1, in SMD water unless another continuum is named, on B3LYP-D4's structures, which a learned potential proposed, and with B3LYP-D4's vibrations. Any CCSD(T) is Psi4 1.11's DLPNO, with MP2's correction to the basis limit and ωB97M-V's solvation. The separate reactants are the cluster alone, and the etchant with its waters, each at 1 mol/L but for water, which is pure.", "Against eight measured equilibria, ωB97M-V's net reactions are 28 kJ/mol (109%) too favourable for the four in which HF replaces a borate's OH, and 6 (47%) off on average for the rest.", {"for": ["HF"], "about": "Against the NBS tables (Wagman et al., J. Phys. Chem. Ref. Data 11, Suppl. 2, 1982), ωB97M-V in SMD hydrates a lone HF 14 kJ/mol (43%) too weakly, and a water 4 kJ/mol (16%) too strongly, which by itself makes the side with HF too high."}], "members": [{"member": "water", "ωB97M-V": 6.5, "PBE0-D3(BJ)": 7.8, "r²SCAN-D4": 5.8, "LC-ωPBE-D3(BJ)": 9.8, "CCSD(T)": 8.6, "ωB97M-V in C-PCM": 6.5}, {"member": "HF", "ωB97M-V": -32.7, "PBE0-D3(BJ)": -29.9, "r²SCAN-D4": -35.2, "LC-ωPBE-D3(BJ)": -28.5, "CCSD(T)": -30.5, "ωB97M-V in C-PCM": -30.2}, {"member": "H₃PO₄", "ωB97M-V": 6.9, "PBE0-D3(BJ)": 6.8, "r²SCAN-D4": 7.4, "LC-ωPBE-D3(BJ)": 7.1, "CCSD(T)": 7.6, "ωB97M-V in C-PCM": 5.5}], "agreement": {"margin": 4.0, "all methods": {"on_each_member's_sign": {"agree": 3, "disagree": 0}, "on_each_pair's_order": {"agree": 2, "disagree": 0, "too_close_to_tell": 1}}, "PBE0-D3(BJ) against ωB97M-V": {"on_each_member's_sign": {"agree": 3, "disagree": 0}, "on_each_pair's_order": {"agree": 2, "disagree": 0, "too_close_to_tell": 1}, "mean_difference": 1.33, "mean_absolute_difference_as_percent_of_the_mean_size": 9.1, "mean_absolute_difference_in_changes_between_members_as_percent_of_their_mean_size": 7.3}, "r²SCAN-D4 against ωB97M-V": {"on_each_member's_sign": {"agree": 3, "disagree": 0}, "on_each_pair's_order": {"agree": 2, "disagree": 0, "too_close_to_tell": 1}, "mean_difference": -0.9, "mean_absolute_difference_as_percent_of_the_mean_size": 8.0, "mean_absolute_difference_in_changes_between_members_as_percent_of_their_mean_size": 7.6}, "LC-ωPBE-D3(BJ) against ωB97M-V": {"on_each_member's_sign": {"agree": 3, "disagree": 0}, "on_each_pair's_order": {"agree": 2, "disagree": 0, "too_close_to_tell": 1}, "mean_difference": 2.57, "mean_absolute_difference_as_percent_of_the_mean_size": 16.7, "mean_absolute_difference_in_changes_between_members_as_percent_of_their_mean_size": 10.1}, "CCSD(T) against ωB97M-V": {"on_each_member's_sign": {"agree": 3, "disagree": 0}, "on_each_pair's_order": {"agree": 2, "disagree": 0, "too_close_to_tell": 1}, "mean_difference": 1.67, "mean_absolute_difference_as_percent_of_the_mean_size": 10.8, "mean_absolute_difference_in_changes_between_members_as_percent_of_their_mean_size": 3.8}, "ωB97M-V in C-PCM against ωB97M-V": {"on_each_member's_sign": {"agree": 3, "disagree": 0}, "on_each_pair's_order": {"agree": 2, "disagree": 0, "too_close_to_tell": 1}, "mean_difference": 0.367, "mean_absolute_difference_as_percent_of_the_mean_size": 8.5, "mean_absolute_difference_in_changes_between_members_as_percent_of_their_mean_size": 9.8}}}]}